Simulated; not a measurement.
{"formula": "PbEuI4", "space_group": "P2/m", "property": "relaxed structure and formation energy", "method": {"name": "r²SCAN+rVV10", "program": "dft", "known_error": "On layered crystals in our tests, it missed measured formation enthalpies by 0.08 eV per atom and volumes by 1.9% on average. Its competing phases and elements may have used any of our builds. Put on one zero, their energies agreed within 0.13 meV per atom in nine of ten, but about one magnetic run in fifty ended in another state."}, "notes": ["A learned potential took the relaxation's first steps, and DFT finished it. No distortion of lower symmetry was looked for, except any that an order of spins or orbitals brings, so the crystal may be unstable against one.", "The values with spin–orbit coupling rest on a further run, with no atom moved and the spins started along c. All the others leave it out. In our tests on four compounds of Pb, formation energies lay 0.12 eV per atom below measured enthalpies on average without the coupling, and 0.03 below with it.", "The hull is built from a list of measured and predicted phases of these elements, in the same method. Most of those were relaxed by a learned potential and then loosely by DFT, which in a few left the potential's cell as it was.", "Without spin–orbit coupling, which lowers free atoms of Tl, Pb, Bi and Po, the cohesive energy is too high.", "A label such as I1 counts that element's sites, in the structure's order.", "r²SCAN can make the volume of a compound of divalent Eu 5% too small.", "Its two gaps alone don't show whether spin–orbit coupling has inverted the bands.", "With spin–orbit coupling a gap in r²SCAN+rVV10 is usually too narrow, unless the bands are inverted, so it needn't be nearer the real one than the gap without.", "r²SCAN+rVV10 can choose the wrong magnetic order, or give one to a crystal that really has none."], "caution": "Some of these results are doubtful; see the notes after them.", "structure": {"cell": {"a": 7.001, "b": 4.602, "c": 8.003, "beta": 90.16}, "sites": [["Pb", "1a", 0, 0, 0], ["Eu", "1f", 0, 0.5, 0.5], ["I", "2m", 0.2628, 0, 0.3336], ["I", "2n", 0.2631, 0.5, 0.833]], "relaxed_in": "r²SCAN+rVV10", "before_relaxation": {"source": "a calculated one from the Alexandria database", "space_group": "P2/m", "cell": {"a": 7.552, "b": 4.696, "c": 8.154, "beta": 90.1}, "sites": [["Pb", "1a", 0, 0, 0], ["Eu", "1f", 0, 0.5, 0.5], ["I", "2m", 0.2412, 0, 0.334], ["I", "2n", 0.2423, 0.5, 0.8324]]}}, "values": {"formation_energy_eV_per_atom": -1.29, "energy_above_hull_meV_per_atom": 4, "cohesive_energy_eV_per_atom": 3.18, "band_gap_eV": 0.86, "gap_is_direct": false, "least_direct_gap_eV": 0.88, "density_g_per_cm3": 5.58, "volume_Å3_per_atom": 42.97, "magnetic_order": "ferromagnetic", "kind_of_order_is_decided_in_this_method": false, "net_moment_μB_per_formula_unit": 7.0, "formation_energy_with_spin_orbit_eV_per_atom": -1.235, "band_gap_with_spin_orbit_eV": 0.17, "dimensions_of_bonding": 2, "is_polar": false, "nearest_neighbours_Å": {"Eu–I": 3.24, "Pb–I": 3.24}, "neighbours": {"Pb": "6 I at 3.24 Å [PbI₆ octahedron]", "Eu": "6 I at 3.24 Å [EuI₆ octahedron]", "I1": "2 Eu at 3.24 Å and 1 Pb at 3.24 Å", "I2": "1 Eu at 3.24 Å and 2 Pb at 3.24 Å"}, "lowest_mixture_of_other_formulas": [{"formula": "EuI2", "space_group": "Pnma", "share_of_atoms": 0.5, "formation_energy_eV_per_atom": -1.856, "structure_is_from": "the Materials Project"}, {"formula": "PbI2", "space_group": "P6_3mc", "share_of_atoms": 0.5, "formation_energy_eV_per_atom": -0.732, "structure_is_from": "the Materials Project"}], "energy_above_that_mixture_meV_per_atom": 4}, "notes_on_the_results": {"notes": ["Another state ties with parallel spins, which are shown by convention.", "Through its 6 I, Pb shares edges with 2 Pb and 4 Eu. Through its 6 I, Eu shares edges with 4 Pb and 2 Eu.", "The strongest bonds, judged by their lengths, form layers, and the shortest contact between those is I–I at 4.25 Å.", "The formation energy is relative to fcc Pb, distorted bcc Eu (antiferromagnetic in r²SCAN+rVV10) and solid I₂.", "Another structure of this formula, one built by analogy with a form of CaPbI₄, in space group C2/m, is level with the crystal, and has nearly the same volume.", "The magnetic order is undecided, since the lowest states are too close to rank with confidence.", "The band gap runs from the top of the valence bands at Γ in the majority spin to the bottom of the conduction bands at Γ in the other. The least direct gap within one spin lies at a point near k = (0.17, 0, 0). r²SCAN puts europium's filled 4f states too high, so the real gap may be much wider than r²SCAN's. Here k is in the reciprocal axes of the conventional cell."]}, "run_times": {"relaxation_and_ground_state": ["The learned potential PET-OMat, first guess at the structure, which DFT may not use (6 atoms): 10 s on 4 vCPUs (AMD EPYC).", "r²SCAN+rVV10 single point, 14 runs (spin-polarised): from 9 s (6 atoms, 48 k-points, light settings) to 21 s (12 atoms, 24 k-points, light settings) on 4 vCPUs, summing to 3.5 min.", "r²SCAN+rVV10 single point, 4 runs (spin-polarised): from 9 s (12 atoms, 36 k-points, light settings) to 19 s (6 atoms, 192 k-points) on 16 vCPUs (Intel Xeon), summing to 48 s.", "r²SCAN+rVV10 relaxation, 5 runs (spin-polarised): from 10 s (6 atoms, 64 k-points, 2 steps) to 30 s (6 atoms, 60 k-points, 8 steps) on 16 vCPUs (Intel Xeon), summing to 99 s.", "r²SCAN+rVV10 single point with band energies, 2 runs (6 atoms, 168 k-points, spin-polarised): 11 s (bands at 15 k-points) and 37 s (bands at 152 k-points) on 16 vCPUs (Intel Xeon).", "r²SCAN+rVV10 single point with band energies (6 atoms, 48 k-points, bands at 16 k-points, spin-polarised): 19 s on 4 vCPUs (Intel Xeon).", "r²SCAN+rVV10+SOC single point with band energies, 2 runs (6 atoms, 48 k-points): 16 s (with a search for the band edges over many further k-points) and 32 s (bands at 16 k-points) on 16 vCPUs (Intel Xeon).", "Together these used 81 vCPU-minutes."]}}